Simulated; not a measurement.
{"formula": "CrMnSb2", "space_group": "P-3m1", "property": "optical response and colour of a metal", "method": {"name": "r²SCAN", "program": "dft", "known_error": "In our tests on 21 metals, its reflectance near 633 nm missed the measured one by 4 percentage points in the median, but by 19 to 28 in copper, TiN and AuAl₂, and in an earlier test by 38 in VN."}, "notes": ["The spectrum is that of independent particles, without local fields or spin–orbit coupling. The free electrons' damping isn't calculated, but taken as 0.1 eV. The transitions between bands are smeared by 0.1 eV, and their lifetimes, which would smooth peaks and dips, are left out.", "A reflectance is a flat surface's at normal incidence, and the colour is that of its mirror reflection in daylight. They and ε are means over polarisations. The film is free-standing and has that mean ε, and the sunlight is AM1.5G. The sphere is far smaller than the wavelength, and a value for a range is a mean over photon energy.", "These are the figures of the magnetic order that is given, and can change much with that order. The plasma energy and colour can be far off if the moments are false.", "The lowest plasmon is taken as the first energy at which ε₁ rises through zero with an ε₂ under 2, or under 5 if that zero is sharp. The strongest peak of energy loss can lie far higher. Over 8 eV ε₁ often grazes zero, so the plasmon can be many eV wide, and another zero could have counted. Its energy hasn't been tested against measurement.", "The remaining notes are on the crystal's structure and ground state.", "r²SCAN puts the magnetic metals Cr, Fe and Co too low in energy beside many of their compounds, so one that has been made can seem unstable, most of all where that element is among its competing phases.", "r²SCAN can give a metal moments that are too large, or that the real one lacks, and can choose the wrong order."], "structure": {"cell": {"a": 4.064, "c": 6.058}, "sites": [["Cr", "1a", 0, 0, 0], ["Mn", "1b", 0, 0, 0.5], ["Sb", "2d", "1/3", "2/3", 0.2463]], "relaxed_in": "r²SCAN", "starting_structure": "a calculated one from the Materials Project"}, "values": {"unscreened_plasma_energy_of_free_electrons_eV": 4.44, "least_unscreened_plasma_energy_over_polarisations_eV": 4.3, "polarisation_of_plasmon_and_onset": "none, as they are those of the mean ε", "lowest_plasmon_eV": 16.5, "interband_onset_eV": null, "reflectance_percent": {"450 nm": 45, "550 nm": 45, "633 nm": 45, "650 nm": 46}, "permittivity_at_633_nm": {"ε1": 2.8, "ε2": 15}, "interband_ε2": {"0.5 eV": 27, "0.75 eV": 21, "1 eV": 23, "1.25 eV": 21, "1.5 eV": 17, "2 eV": 14, "3 eV": 12, "5 eV": 8.6}, "colour_CIELAB": {"L*": 73, "a*": -1, "b*": 0, "C*": 1}, "sunlight_absorbed_by_an_opaque_piece_percent": 48, "daylight_through_a_10_nm_film_percent": 30, "width_of_hyperbolic_range_eV": 0.0, "absorption_of_a_small_sphere_in_water_um2_per_um3": {"400 to 700 nm": 16, "700 to 1350 nm": 7.4}, "mean_interband_ε2_from_800_to_2500_nm": 22}, "ground_state": {"method": "r²SCAN", "program": "dft", "energy_above_hull_meV_per_atom": 5, "magnetic_order": "ferromagnetic"}, "notes_on_the_results": {"notes": ["The free electrons' plasma energy is 4.44 eV (4.5 across c and 4.3 along c). The mean ε₁ first rises through zero at 1.54 eV, but with an ε₂ of 17 that is too damped to count as a plasmon. The lowest zero that is sharp, or has little loss, is the plasmon at 16.50 eV.", "Up to 8 eV, the mean ε₂ of the transitions between bands has a local peak of 27 at 0.5 eV. It is already over 1 at 0.3 eV, the lowest energy that is looked at, so no onset is given. A clear window, in which it stays under 1 just above the plasmon, is looked for only where the plasmon lies under 5 eV.", "At 633 nm, depending on the polarisation, it reflects 46% across c and 44% along c, a contrast of 2 points.", "The absorption of a small sphere of it in water has no strong, clear peak between 0.5 and 5 eV, but rises to 59 μm² per μm³ by 5 eV. The sphere's plasmon needs ε₁ near −3.5 and a small ε₂.", "From 2.50 eV to 2.74 eV, ε₁ is negative for one polarisation and positive for another, and that is the widest of several such stretches. But to count as hyperbolic it has to be larger in size than ε₂ in both, and no such range is 0.05 eV wide. Within that stretch it comes nearest at 2.56 eV, where ε is −0.54 + 14i across c and 5.3 + 15i along c."]}, "run_times": {"this_property": ["r²SCAN single point with independent-particle optics (4 atoms, 2,816 k-points, 36 empty bands, k·p interpolation between the k-points, spin-polarised): 27 min on 4 vCPUs (Intel Xeon 6975P-C)."]}}